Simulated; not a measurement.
{"material": "amorphous Zn₇₉In₁₃Mg₈ oxide", "nominal_atomic_percent": {"In": 6.3, "Mg": 3.87, "O": 51.57, "Zn": 38.26}, "how_its_cells_were_made": "The learned potential PET-MAD-S 1.6 cooled 6 melts of about 100 atoms (starting temperature 2200 to 2800 K) at 50 to 150 K/ps, with its pressure corrected to DFT's, to 45% of their starting temperature, and then to 300 K in a few ps. VASP, in r²SCAN+rVV10 without spin, then relaxed each glass's atoms and volume at 0 K. Springs kept the hot anions from pairing. So fast a quench leaves more disorder than a real glass has, and the composition may really crystallise or unmix.", "cell": "Number 6 of 6. One cell's values scatter about the glass's.", "atoms_in_the_cell": {"In": 8, "Mg": 3, "O": 54, "Zn": 39}, "structure": {"method": "A learned potential's quench, last relaxed in r²SCAN+rVV10 by our DFT code.", "cubic_cell_side_angstrom": 10.812, "positions_angstrom": {"In": [[0.77, 6.73, 1.39], [2.27, 1.78, 0.96], [2.93, 4.7, 10.72], [5.69, 8.7, 3.73], [3.06, 0.05, 4.24], [4.34, 7.36, 9.59], [6.42, 1.07, 4.31], [7.89, 7.5, 8.94]], "Mg": [[0.01, 5.47, 8.91], [7.82, 4.25, 5.54], [8.69, 7.23, 3.55]], "O": [[7.86, 9.07, 10.57], [7.18, 6.32, 10.62], [0.59, 2.15, 10.6], [3.0, 8.61, 8.63], [8.03, 6.01, 7.39], [9.02, 5.58, 4.67], [2.46, 0.75, 8.3], [0.47, 6.45, 7.25], [5.78, 7.54, 8.15], [3.19, 0.14, 0.13], [0.58, 3.4, 4.11], [10.2, 10.21, 1.44], [0.12, 10.02, 9.69], [0.95, 5.19, 10.78], [7.96, 3.13, 7.17], [4.23, 7.04, 3.38], [1.89, 1.38, 5.36], [3.04, 7.28, 6.18], [4.24, 9.86, 2.86], [6.3, 3.67, 9.76], [7.3, 0.45, 6.07], [9.7, 7.42, 1.87], [9.15, 8.29, 5.13], [3.59, 5.41, 8.7], [9.8, 7.0, 9.89], [1.75, 0.74, 2.63], [4.3, 6.08, 0.51], [1.32, 6.01, 3.26], [2.91, 4.41, 5.36], [10.21, 1.2, 7.17], [9.46, 4.58, 1.81], [6.91, 7.26, 2.75], [9.86, 0.32, 4.24], [9.47, 4.08, 9.45], [6.18, 8.2, 5.63], [3.35, 2.83, 9.93], [8.43, 1.16, 9.55], [3.06, 3.56, 1.84], [8.27, 9.28, 7.89], [5.06, 8.64, 0.42], [4.64, 2.04, 4.01], [5.68, 0.48, 8.65], [7.9, 2.63, 4.35], [6.0, 5.01, 5.26], [4.89, 2.6, 7.08], [0.51, 9.47, 6.71], [5.54, 1.47, 0.88], [1.99, 8.32, 0.99], [1.61, 9.12, 3.97], [6.24, 4.23, 2.22], [8.62, 1.86, 1.41], [7.05, 10.3, 3.15], [4.29, 10.31, 5.84], [1.16, 3.87, 7.74]], "Zn": [[0.45, 1.53, 3.85], [2.48, 7.33, 4.33], [1.61, 8.05, 7.35], [7.72, 4.48, 8.65], [1.4, 3.21, 5.95], [6.23, 6.46, 6.53], [2.32, 4.31, 3.5], [9.01, 1.42, 5.64], [9.48, 2.46, 8.37], [8.07, 3.35, 2.54], [4.9, 2.79, 2.21], [1.67, 2.43, 8.85], [4.68, 3.79, 8.56], [1.14, 9.71, 2.11], [1.22, 0.42, 6.85], [10.7, 9.41, 4.85], [7.73, 9.33, 6.03], [4.44, 8.57, 6.76], [2.07, 9.98, 9.66], [6.69, 1.73, 7.49], [6.83, 7.99, 0.96], [7.23, 2.05, 0.01], [4.87, 10.44, 1.14], [5.99, 4.96, 0.43], [9.83, 8.78, 0.09], [9.67, 6.68, 6.23], [7.28, 10.37, 9.26], [8.91, 6.05, 0.62], [2.44, 5.52, 7.0], [4.63, 3.56, 5.4], [5.71, 5.73, 3.42], [4.11, 0.75, 7.25], [4.51, 1.24, 9.93], [10.4, 4.91, 3.57], [3.74, 7.81, 1.67], [9.99, 0.7, 10.76], [8.79, 0.14, 2.53], [9.99, 10.1, 8.02], [10.26, 3.59, 0.37]]}}, "density": {"method": "The volume that VASP's r²SCAN+rVV10 gave after the learned potential's quench.", "known_error": "It was 4% from the measured density (root mean square) in 45 oxide glasses and dense films.", "g_per_cm3": 5.79}, "thermal_conductivity": {"method": "Calculated by the harmonic theory of Allen and Feldman, in r²SCAN+rVV10 without spin, by our plane-wave PAW DFT code. That relaxed the cell's atoms again at its volume, to 0.003 eV/Å, and found its force constants by perturbation theory, at 500 eV and Γ. They were interpolated to 4×4×4 wavevectors, with the long-ranged forces of the Born charges. A mode's diffusivity sums its couplings to the others by the heat flux, and we gave that sum's delta function a Gaussian's standard deviation of 0.92 meV, which is four spacings of the lower half of the modes. The modes have Bose–Einstein statistics, and the structure is frozen at every temperature. Anharmonicity, the long free paths of sound waves, any electrons' heat and a film's interfaces are left out.", "known_error": "It usually reads low, and it failed its check on films. For about 55 bulk oxide glasses at room temperature, it gave a median 0.8 of the measured value, and 0.65 to 1.1 for eight in ten. About a quarter of those were measured as diffusivities, which we multiplied by our own heat capacities. For 19 oxide and nitride films the median was 0.8 too, but that range was 0.5 to 1.6, and it predicted the changes between one laboratory's films no better than assuming none. In–Zn and In–Ga–Zn oxides read 0.45 to 0.75, and no oxide of Hf or Zr could be checked. Other temperatures are nearly unchecked, and the cold values can be much lower still, as Si₃N₄'s was at 100 K.", "at_300_k_w_per_m_k": 0.789, "along_x_y_and_z_at_300_k_w_per_m_k": [0.734, 0.814, 0.82], "by_temperature_w_per_m_k": {"100 K": 0.481, "150 K": 0.608, "200 K": 0.693, "250 K": 0.75, "300 K": 0.789, "400 K": 0.836, "500 K": 0.86, "600 K": 0.875}}, "dielectric_response": {"method": "Perturbation theory in r²SCAN+rVV10 by our DFT code, on a shifted 2×2×2 mesh, with the ions' part from the harmonic modes at Γ. One soft mode can dominate that part in a cell.", "known_error": "These weren't themselves checked against measurements. In 356 oxide cells both constants were a median 2% above those of a method in VASP, whose static constant erred by about 25% against measured oxides. That one was 1.6 to 1.8 times too high for five of nine films with much La or Zr, and only 0.4 to 0.6 of the four highest measured constants, those of Nb₂O₅, SrTa₂O₆, LaLuO₃ and a bismuth borate.", "electronic_dielectric_constant": 4.38, "static_dielectric_constant": 13.4, "mean_born_charges_e": {"In": 3.08, "Mg": 2.05, "O": -2.09, "Zn": 2.1}}, "notes_on_the_results": {"remarks": ["2 of the 6 melts showed Bragg peaks at first, and ended amorphous only when cooled again, faster."]}, "run_times": ["r²SCAN+rVV10 relaxation, perturbation theory with a field and Allen–Feldman sums in our DFT code (104 atoms): 727 s on 16 vCPUs (AMD EPYC)."]}